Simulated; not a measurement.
{"formula": "Cs2CdGe3Se8", "space_group": "P2_12_12_1", "property": "the band gap in LAK, TASK, mTASK or HLE17, semilocal stand-ins for a hybrid", "method": {"name": "a meta-GGA made for gaps, starting from the crystal as relaxed in r²SCAN+rVV10", "program": "VASP 6.6.1", "settings": {"functional": "HLE17"}, "run_in": "HLE17", "in_general": "Each meta-GGA is self-consistent on the ground state's structure and magnetic order, without spin–orbit coupling. Against measured gaps, our mean signed errors for s–p semiconductors and for insulators over 4.5 eV were: TASK +0.1 and −0.5 eV, mTASK +0.4 and +0.5, LAK −0.2 and −2.4, HLE17 −0.3 and −1.7, and r²SCAN −0.6 and −2.5. All were low for oxides with empty d shells, and TASK averaged −0.7 in oxides and fluorides. VASP gives the levels, and our own scripts find the band edges. Any check in GPAW calls Libxc through a wrapper of our own for LAK and HLE17, and makes some of its PAW files afresh.", "caveats": ["HLE17's authors scaled its exchange and correlation empirically, partly to match semiconductors' measured band gaps, and this crystal may have been among those used."]}, "structure": {"cell": {"a": 7.716, "b": 12.597, "c": 17.847}, "sites": [["Cs", "4a", 0.2307, 0.1874, 0.3472], ["Cs", "4a", 0.2446, 0.1187, 0.9492], ["Cd", "4a", 0.0176, 0.0014, 0.6534], ["Ge", "4a", 0.0178, 0.5272, 0.3452], ["Ge", "4a", 0.2368, 0.5532, 0.675], ["Ge", "4a", 0.2412, 0.5633, 0.0167], ["Se", "4a", 0.0049, 0.9121, 0.2635], ["Se", "4a", 0.0005, 0.401, 0.4477], ["Se", "4a", 0.0065, 0.1279, 0.7717], ["Se", "4a", 0.0138, 0.1275, 0.5341], ["Se", "4a", 0.2177, 0.3687, 0.6408], ["Se", "4a", 0.2246, 0.1361, 0.1509], ["Se", "4a", 0.2317, 0.3785, 0.0496], ["Se", "4a", 0.2409, 0.365, 0.8414]], "relaxed_in": "r²SCAN+rVV10", "starting_structure": "a measured one from the Crystallography Open Database"}, "values": {"band_gap_in_HLE17_in_eV": 1.87, "excess_of_the_least_direct_gap_over_the_band_gap_in_HLE17_in_eV": 0.03}, "notes_on_the_results": {"notes": ["Band gap in HLE17, by VASP, on the structure that r²SCAN+rVV10 gave: 1.87 eV, indirect, from a point near k = (0, 0.33, 0) to Γ. At their nearest, the two edges' k-points lie 0.17 Å⁻¹ apart. The least direct gap is 1.90 eV, at a point near k = (0, 0.33, 0). Here k is in the reciprocal axes of the conventional cell.", "Band gap in r²SCAN+rVV10 itself, by our DFT code in the ground state: 1.83 eV, indirect, from a point near k = (0, 0.31, 0) to Γ."]}, "run_times": {"this_calculation": ["VASP, HLE17 ground state and band-edge search (56 atoms, 8 k-points): 3.8 h on 60 vCPUs (Intel Xeon)."]}}